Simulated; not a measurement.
{"step": "TiCpCl3* → TiCl3* + (Cp)*", "covered_by": "C2H5*, 8 in the cell, or 5.8 a nm²", "abbreviations": {"Cp": "cyclopentadienyl, C5H5"}, "face": "γ-TiAl(110)", "about": "Part of a network of reactions for the thermal atomic layer deposition of TiAl on itself. The slab was cut from the crystal at rev-vdW-DF2's lattice (a = 2.808, c = 4.064 Å), and is 8.4 Å thick, with its lowest 57% of atoms held and Al outermost. Its indices are those of the usual four-atom cell, whose a is √2 times that one. In rev-vdW-DF2 it had the lowest surface energy, by only 1 to 3%, of 8 endings of 5 low-index faces that aren't polar, each in its smallest cell, at chemical potentials midway between those of the film's equilibria with its two neighbouring solids. In rev-vdW-DF2's tests of this slab with Cl, CO and an adatom, a finer k-mesh than the energies' moved an energy of adsorption by up to 0.02 eV (1.3%), a wider cell (where the site was the same) by 0.02 eV (1.4%), and more held layers by 0.09 eV (6.0%), where the percentages are of those energies' mean size. The film is taken to be this form of the crystal, though it may grow in another, or be amorphous. The clean slab has no moment in rev-vdW-DF2, but r²SCAN+rVV10 has a magnetic state that is 5 meV an atom lower, which isn't used.", "method": "Plane-wave PAW DFT in our DFT code. rev-vdW-DF2 made the structures and vibrations, from starts that learned potentials proposed, and r²SCAN+rVV10, optB88-vdW and RPBE are single points on those structures. optB88-vdW is close kin to rev-vdW-DF2, so their agreement shows little. RPBE has no dispersion, so it binds large fragments too weakly, to the slab and to each other. A star marks what is adsorbed. Energies are electronic, with no zero-point energy unless they say so. PET-MAD ran with D3 dispersion. The slab is Al48Ti36, with its lowest 48 atoms held, in a cell of 1.37 nm² by 30 Å, with a dipole correction. Its k-mesh is 2×2 shifted for structures and 3×3 for energies, which are extrapolated from a Gaussian smearing of 0.2 eV. Each energy had a search for lower electronic states. rev-vdW-DF2's also tested for a magnet, and the other methods have spin only where it found one. In a bond or a structure the slab's atoms are marked (s) and the layer's (l), and z is from the slab's highest atom under the layer alone. Atoms count as bonded within 1.22 times the sum of their covalent radii plus 0.1 Å, and hollows of different stacking aren't told apart. Wavenumbers are with the slab held still, so by the reduced mass the stretch of a bond to one of its atoms is too low, by up to about half where that atom is much the lighter. The layer is held still too, so the stretch of a heavy atom's bond to one of its light atoms can be several times too low. The layer's copies are spectators, and whatever the equation names is added to them. Every structure has that same count, which stay whole on the slab but are arranged anew, and its energy is taken against the layer alone, as its own search arranged it, which needn't be the lowest way. What is added can squeeze the spectators into the rest of a small cell, which can cost more than on a wide face at this coverage. Only a metal atom that is added, bare or in a complex, may bond to spectators, and not if one of its ligands is their like. Any other bond to one counts as another species, and so as another step. Whether such a layer would form, or last at a process's temperature, isn't tested here. Each reactant and product is at its lowest found, in a cell of its own with the whole layer. But TiCpCl3* was sought by landing the free molecule, so a lower form may lie behind a barrier. A path may pass through such a form, and the values still count from the given one.", "the_layer_alone_in_rev-vdW-DF2": {"copies_by_their_bonds": {"C to 1 Al": 6, "C to 1 Al and 2 Ti; H to 1 Ti (×2)": 2}, "it_rebuilds_the_face": "It moves atoms of the slab by up to about 1.4 Å."}, "search": "The learned potential PET-MAD began 32 scans, tried tops in 112 further arrangements of the spectators, and refined the lowest. DFT tried 3 of its lowest paths, and a lower one may exist. Moves between sites, of the spectators too, are taken to be faster than the step.", "known_errors": ["Against 15 barriers of small molecules on Ru, Rh, Ir and NiAl, derived from measurements (three are those of functionals that match molecular beams, one of them RPBE), the mean absolute error was 0.41 eV (46% of the mean size) in rev-vdW-DF2, 0.50 (55%) in r²SCAN+rVV10, 0.35 (39%) in optB88-vdW and 0.16 (18%) in RPBE. On average rev-vdW-DF2 put the 7 from the gas 0.56 eV (77%) too low, the 5 splittings on the surface 0.29 eV (31%) too low and the 3 recombinations 0.28 eV (22%) too high. In rev-vdW-DF2, 29 differences between them of over 0.2 eV (0.87 on average) were 58% off, and 86% had the right sign. So rev-vdW-DF2 missed our pass mark (0.2 eV and 25%, with differences under 50% off and 85% right in sign). RPBE met it. Trends between faces are barely tested. No measured case had a halogen, a precursor or a large ligand, or was on Mo or a silicide.", "In all 26 whole reactions that were checked against tabulated enthalpies (of metal halides, carbonyls and RuO₄), all four methods put the way from the gaseous precursor to the film too far uphill, by a mean 1.6 to 1.9 eV a molecule (47% to 57% of the mean size). Their spread doesn't show this error, and how it's shared among the steps is unknown.", "That check is of clean faces. Among spectators only two values were checked, water's binding among O on Ru and CO's barrier to burning among O on Rh (with 0.44 of a layer, against the measured 0.5), and the mean absolute error was 0.18 eV (20% of the mean size) in rev-vdW-DF2, 0.33 (37%) in r²SCAN+rVV10, 0.18 (21%) in optB88-vdW and 0.27 (30%) in RPBE. These are too few for a pass.", "A lower arrangement may exist. A fragment that is no step's reactant has seldom had such a start.", "Of 161 random states and tops on covered faces, a search twice as long from another seed found one lower by over 0.1 eV for 29 (18%), by 1.12 eV at most, and only a higher one for 25. It found one for 1 of the 2 that had none.", "In 14 random cases with no spin in the narrower cells, VASP's r²SCAN+rVV10 gave the saddles' heights over their two ends within 0.008 eV of this program's on average (1.0% of their mean size), and 0.04 eV at worst."], "outcome": "On the lowest proposed path DFT couldn't converge this step's saddle, so the barrier is only an estimate, which may be too high or too low. The top is no stationary point: DFT relaxed it with its reacting coordinates held where PET-MAD's path was highest, and with springs on any other bond within the adsorbate that was about to part. ", "top_above_the_reactants_eV": {"clean": {"rev-vdW-DF2": 1.01, "r²SCAN+rVV10": 1.1, "optB88-vdW": 1.12, "RPBE": 1.66}}, "top_above_the_free_molecule_eV": {"clean": {"rev-vdW-DF2": 0.08, "r²SCAN+rVV10": 0.19, "optB88-vdW": 0.04, "RPBE": 1.45}}, "in_rev-vdW-DF2": {"apart": {"TiCpCl3*": "it lies clear of the slab"}, "at_the_top": {"bonds_to_the_slab_Å": {"Ti1–Al(s)": [2.79, 2.9], "Ti1–Ti(s)": [3.27], "Cl13–Al(s)": [2.42], "Cl14–Ti(s)": [2.45]}, "own_bonds_Å": {"C2–C4": 1.42, "C4–C6": 1.41, "C6–C8": 1.41, "C2–C10": 1.43, "C8–C10": 1.41, "Ti1–Cl12": 2.25, "Ti1–Cl13": 2.29, "Ti1–Cl14": 2.37}, "bader_charge_e": -1.02, "bader_charges_e": {"Ti1": 1.39, "C2": -0.16, "C4": -0.06, "C6": -0.06, "C8": -0.06, "C10": -0.06, "Cl12": -0.58, "Cl13": -0.73, "Cl14": -0.78}, "work_function_eV": {"the_layer_alone": 4.12, "with_it": 4.88}, "moment_of_the_cell_μB": 0.6, "to_the_nearest_spectators_Å": ["Cl12–H(l) 2.14", "Cl13–H(l) 2.55", "Cl13–H(l) 2.63"], "structure_Å": "Ti1 0.00 0.00 1.38; C2 -0.57 1.09 4.23; H3 -1.44 0.44 4.14; C4 -0.60 2.51 4.31; H5 -1.47 3.13 4.16; C6 0.68 2.96 4.70; H7 0.97 4.00 4.86; C8 1.51 1.83 4.89; H9 2.55 1.84 5.20; C10 0.75 0.68 4.62; H11 1.09 -0.35 4.71; Cl12 -0.10 -1.78 2.76; Cl13 1.76 1.43 1.72; Cl14 -2.06 0.28 0.24; Ti(s) -0.74 0.02 -1.80; Al(s) 1.35 -1.36 -0.64; Al(s) 1.39 1.51 -0.67; H(l) -1.36 -2.89 1.43; H(l) 1.76 3.88 2.43; H(l) 3.68 3.16 2.18"}}, "notes": ["TiCpCl3* is bound differently on the clean face (Cl to 1 Al (×2)), so the two faces' values are of unlike states.", "On the clean face, the saddle's mode hardly changes the reacting Ti–C distance, so it's mainly another motion, such as a turn, a slide or an approach to the slab.", "In RPBE the reactant lies above the free molecule at this structure, so barriers and rates from that state mean little there."], "doubts": ["Some of these results are doubtful; see the notes after them."], "notes_on_the_results": {"doubts": ["TiCpCl3*, with the layer, moves an atom of the slab by about 1.44 Å, so it doesn't simply lie on the face as that was cut.", "TiCpCl3* on the clean face has a moment, but r²SCAN+rVV10 would make the whole slab a magnet. So that method ran without spin, and its energy includes rev-vdW-DF2's change with spin, of -0.10 eV.", "TiCpCl3* on the clean face has a moment in RPBE that differs from rev-vdW-DF2's by over 2 μB, so that energy may include the slab's own magnetism.", "The top, with the layer, moves an atom of the slab by about 1.84 Å, so it doesn't simply lie on the face as that was cut.", "The top has a moment, but r²SCAN+rVV10 would make the whole slab a magnet. So that method ran without spin, and its energy includes rev-vdW-DF2's change with spin, of -0.06 eV.", "The clean face's top has a moment, but r²SCAN+rVV10 would make the whole slab a magnet. So that method ran without spin, and its energy includes rev-vdW-DF2's change with spin, of -0.01 eV.", "The clean face's top has a moment in RPBE that differs from rev-vdW-DF2's by over 2 μB, so that energy may include the slab's own magnetism."]}, "run_times": ["a search for a fragment's layers with the learned potential PET-MAD (182 atoms): 8,131 s on 16 vCPUs (AMD EPYC).", "anneals by molecular dynamics, and relaxations with a learned potential, and not DFT (140 atoms): 118 s on one shared H100.", "relaxations with a learned potential, and not DFT (140 atoms): 3 s on one shared H100.", "rev-vdW-DF2 relaxation of a slab in our DFT code, 5 runs (140 atoms): 117 to 1,033 s each on 16 vCPUs (AMD EPYC, Intel Xeon).", "rev-vdW-DF2 single point on a slab in our DFT code, with a search for lower electronic states, 4 runs (140 to 154 atoms): 36 to 597 s each on 16 vCPUs (AMD EPYC, Intel Xeon).", "a search for a fragment's poses with the learned potential PET-MAD (98 atoms): 738 s on 16 vCPUs (AMD EPYC).", "a search for a step's saddles with the learned potential PET-MAD, 2 runs (98 to 154 atoms): 5,709 to 7,266 s each on 16 vCPUs (Intel Xeon).", "a search for a fragment's poses among spectators with the learned potential PET-MAD (154 atoms): 1,648 s on 16 vCPUs (Intel Xeon).", "rev-vdW-DF2 search for a saddle and its ends in our DFT code, with the learned potential PET-MAD choosing the steps (154 atoms): 11,190 s on 16 vCPUs (Intel Xeon).", "r²SCAN+rVV10 single point on a slab in our DFT code, with a search for lower electronic states, 2 runs (140 to 154 atoms): 547 to 935 s each on 16 vCPUs (Intel Xeon).", "optB88-vdW single point on a slab in our DFT code, with a search for lower electronic states (140 atoms): 178 s on 16 vCPUs (Intel Xeon).", "RPBE single point on a slab in our DFT code, with a search for lower electronic states (140 atoms): 67 s on 16 vCPUs (AMD EPYC).", "rev-vdW-DF2 single point on a slab in our DFT code, with a search for lower electronic states (154 atoms): 532 s on 32 vCPUs (Intel Xeon).", "optB88-vdW single point on a slab in our DFT code, with a search for lower electronic states (154 atoms): 571 s on 32 vCPUs (Intel Xeon).", "RPBE single point on a slab in our DFT code, with a search for lower electronic states (154 atoms): 465 s on 32 vCPUs (Intel Xeon).", "rev-vdW-DF2 force constants of an adsorbate by finite differences in our DFT code, 3 runs (154 atoms): 1,242 to 1,456 s each on 16 vCPUs (AMD EPYC, Intel Xeon)."]}